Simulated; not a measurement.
{"formula": "C12H18N4O6", "space_group": "P2_1/c", "property": "spin–orbit splittings at the band edges", "method": {"name": "r²SCAN with spin–orbit coupling", "program": "dft", "known_error": "In our tests on 11 semiconductors with no atom heavier than tellurium, r²SCAN's split-off energies were typically 5% under the measured ones (in Carrier and Wei, arXiv:cond-mat/0403409), while its gaps are usually too narrow, and its spin splittings have had only one test against measurement (Sakano et al., arXiv:1205.3005)."}, "notes": ["The bands, and so the gap, were made self-consistent with spin–orbit coupling, with no atom moved.", "The crystal has an inversion, which with time reversal keeps every level twofold, so no band's spins are split.", "Coordinates of k are in the reciprocal axes of the conventional cell.", "The remaining notes are on the crystal's structure and ground state.", "In a crystal of molecules, the gap in r²SCAN+rVV10 was typically 35 to 45% narrower than by G₀W₀ in our tests."], "values": {"r²SCAN_gap_without_the_coupling_eV": 2.42, "r²SCAN_gap_with_the_coupling_eV": 2.42, "valence_top_at": "Γ", "conduction_bottom_at": "zone-boundary point k = (0.5, 0, 0)", "valence_spin_splitting_meV": 0, "valence_spin_splitting_coefficient_α_eV_Å": 0, "conduction_spin_splitting_meV": 0, "conduction_spin_splitting_coefficient_α_eV_Å": 0}, "structure": {"cell": {"a": 10.301, "b": 8.44, "c": 8.333, "beta": 96.84}, "sites": [["C", "4e", -0.002, 0.2169, 0.3907], ["C", "4e", 0.0828, 0.6366, 0.6229], ["C", "4e", 0.206, 0.6373, 0.7278], ["C", "4e", 0.3011, 0.9953, 0.2121], ["C", "4e", 0.311, 0.1237, 0.736], ["C", "4e", 0.3857, 0.2595, 0.8202], ["H", "4e", 0.031, 0.1878, 0.2743], ["H", "4e", 0.0621, 0.6171, 0.0786], ["H", "4e", 0.082, 0.2313, 0.4811], ["H", "4e", 0.2307, 0.0864, 0.8017], ["H", "4e", 0.2728, 0.1549, 0.6125], ["H", "4e", 0.3607, 0.6615, 0.4799], ["H", "4e", 0.3769, 0.0231, 0.7307], ["H", "4e", 0.416, 0.2334, 0.9468], ["H", "4e", 0.4698, 0.2054, 0.2607], ["O", "4e", 0.2985, 0.1035, 0.3244], ["O", "4e", 0.353, 0.741, 0.9128], ["O", "4e", 0.3743, 0.5049, 0.6069], ["N", "4e", 0.0578, 0.5021, 0.5495], ["N", "4e", 0.2333, 0.7555, 0.8236]], "relaxed_in": "r²SCAN+rVV10", "starting_structure": "a measured one from the Crystallography Open Database"}, "ground_state": {"method": "r²SCAN+rVV10", "program": "dft", "energy_above_hull_meV_per_atom": 326, "magnetic_order": "none"}, "notes_on_the_results": {"notes": ["Without the coupling, neither edge is a threefold level that lies clear of the other bands, so no split-off energy is given.", "The remaining notes are on the crystal's structure and ground state.", "Its volume ends 9% smaller than in the measured structure from which it began. The calculation leaves out thermal and zero-point expansion."]}, "run_times": {"this_property": ["r²SCAN single point, 2 runs (80 atoms): 6 s (18 k-points) and 16 s (60 k-points) on 16 vCPUs (AMD EPYC).", "r²SCAN single point with band energies, 2 runs (80 atoms, 18 k-points): 19 s (bands at 21 k-points) and 34 s (bands at 62 k-points) on 16 vCPUs.", "r²SCAN+SOC single point with band energies (80 atoms, 18 k-points, with a search for the band edges over many further k-points): 28 s on 16 vCPUs (AMD EPYC).", "Together these used 27 vCPU-minutes."]}}